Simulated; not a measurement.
{"formula": "C10H16FeN6O2", "space_group": "Cc", "property": "effective masses", "method": {"name": "r²SCAN+rVV10 without spin–orbit coupling or phonons, as the bare bands' conductivity masses, averaged over each edge's carriers at 300 K", "program": "The DFT code and BoltzTraP2 26.3.1"}, "notes": ["A carrier's mass is the harmonic mean over directions.", "The distance to the next band is the least at one k-point, among the states within 0.1 eV of the edge.", "A density-of-states mass gives the effective density of states at 300 K, and can lie under the conductivity mass where a band isn't parabolic.", "Values are capped at 50 mₑ. A heavier mass is only rough, and the interpolation's noise can make it far too light.", "Coordinates of k are in the reciprocal axes of the conventional cell.", "The remaining notes are on the crystal's structure and ground state.", "In a crystal of molecules, the gap in r²SCAN+rVV10 was typically 35 to 45% narrower than by G₀W₀ in our tests."], "structure": {"cell": {"a": 12.951, "b": 8.834, "c": 11.517, "beta": 100.59}, "sites": [["Fe", "4a", -0.0011, 0.2288, -0.0017], ["C", "4a", -0.0011, 0.0649, 0.6873], ["C", "4a", 0.0676, 0.1927, 0.1582], ["C", "4a", 0.1363, 0.0732, 0.33], ["C", "4a", 0.1799, 0.423, 0.1868], ["C", "4a", 0.1873, 0.2071, 0.3289], ["C", "4a", 0.2948, 0.0444, 0.0989], ["C", "4a", 0.3055, 0.2265, 0.6603], ["C", "4a", 0.3445, 0.1339, 0.0313], ["C", "4a", 0.4175, 0.1004, 0.5341], ["C", "4a", 0.4874, 0.0985, 0.9153], ["O", "4a", 0.1535, 0.3248, 0.8721], ["O", "4a", 0.377, 0.4748, 0.9118], ["N", "4a", 0.0635, 0.0664, 0.2258], ["N", "4a", 0.0879, 0.2908, 0.928], ["N", "4a", 0.1439, 0.279, 0.2247], ["N", "4a", 0.3403, 0.0971, 0.6004], ["N", "4a", 0.4189, 0.0443, 0.9927], ["N", "4a", 0.4244, 0.4155, 0.4539], ["H", "4a", -0.028, 0.2814, 0.3989], ["H", "4a", 0.0694, 0.417, 0.4561], ["H", "4a", 0.0268, 0.1207, 0.6142], ["H", "4a", 0.1137, 0.5006, 0.1651], ["H", "4a", 0.1437, -0.016, 0.3948], ["H", "4a", 0.237, 0.4703, 0.2587], ["H", "4a", 0.2552, 0.2999, 0.5974], ["H", "4a", 0.2316, 0.0672, 0.145], ["H", "4a", 0.2518, 0.2557, 0.3901], ["H", "4a", 0.2155, 0.4072, 0.1087], ["H", "4a", 0.2614, 0.1871, 0.7264], ["H", "4a", 0.3331, 0.2506, 0.0047], ["H", "4a", 0.3731, 0.2914, 0.7034], ["H", "4a", 0.4728, 0.0361, 0.832], ["H", "4a", 0.4178, 0.4698, 0.1568], ["H", "4a", 0.5025, 0.3578, 0.2612]], "relaxed_in": "r²SCAN+rVV10", "starting_structure": "a measured one from the Crystallography Open Database"}, "values": {"electron_mass_mₑ": 5.4, "electron_masses_by_direction_mₑ": {"along a": 2.7, "along b": 5.6, "normal to the ab plane": "over 50"}, "electron_density_of_states_mass_mₑ": 8.9, "effective_density_of_conduction_states_at_300_K_per_cm3": 6.7e+20, "conduction_bottom_at": "zone-boundary point k = (1, 0, 0)", "distance_to_the_next_conduction_band_eV": 0.0, "hole_mass_mₑ": 15, "hole_masses_by_direction_mₑ": {"at 10° from [101]": 11, "at 3° from [10−1]": 14, "along b": 27}, "hole_density_of_states_mass_mₑ": 7.8, "effective_density_of_valence_states_at_300_K_per_cm3": 5.4e+20, "valence_top_at": "zone-boundary point k = (1, 0, 0)", "distance_to_the_next_valence_band_eV": 0.0}, "ground_state": {"method": "r²SCAN+rVV10", "program": "dft", "energy_above_hull_meV_per_atom": 307, "magnetic_order": "none"}, "notes_on_the_results": {"notes": ["Electrons, whose edge lies at the zone-boundary point k = (1, 0, 0): 2.70 mₑ along a, 5.63 along b and 500 normal to the ab plane, with a harmonic mean of 5.45. Their density-of-states mass, with all bands and valleys, is 8.92 mₑ. At the edge's own wavevector, the next band lies 0.01 eV higher. Among the states within 0.1 eV of the edge, that vertical distance falls to zero.", "The remaining notes are on the crystal's structure and ground state.", "Its volume ends 5% smaller than in the measured structure from which it began. The calculation leaves out thermal and zero-point expansion."], "on_the_method": {"known_error": "We have no test on crystals of molecules or on bands as narrow as its electrons' and holes', whose masses depend strongly on the functional, and whose real carriers often hop as small polarons."}}, "run_times": {"this_property": ["r²SCAN+rVV10 single point with band energies, 5 runs (70 atoms, 18 k-points): from 24 s (bands at 30 k-points) to 4.8 min (bands at 320 k-points) on 16 vCPUs, summing to 12 min.", "BoltzTraP2, band interpolation and Boltzmann transport (70 atoms, 9 bands, 413 irreducible k-points): 4 s on 4 vCPUs (AMD EPYC).", "Together these used 3.2 vCPU-hours."]}}